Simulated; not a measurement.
{"formula": "Tl3LaCe2Se6", "space_group": "C2/m", "property": "magnetic ordering temperature, exchange couplings and magnons", "method": {"name": "r²SCAN+rVV10 fit to collinear orders' energies, with a classical Monte Carlo", "program": "The DFT code and UppASD 6.0.2", "known_error": "Our tests had too few crystals with such spins to give its error."}, "notes": ["The couplings are from the energies of collinear orders, with the relaxed crystal held. 16 runs were made, in cells of up to 24 atoms. The k-meshes have 12 to 27 points.", "The Curie–Weiss temperature is much rougher than an ordering temperature, and can have the wrong sign where couplings compete.", "With the same couplings, quantum spins S would have mean-field and Curie–Weiss temperatures (S + 1)/S times as large as these classical ones.", "The remaining notes are on the crystal's structure and ground state.", "r²SCAN leaves the 4f electron of trivalent Ce at the Fermi level, which can make an insulator a metal. A partly filled 4f shell has several states in r²SCAN, and a calculation can end in one that is up to 0.1 eV per atom above the lowest.", "With spin–orbit coupling a gap in r²SCAN+rVV10 is usually too narrow, so it needn't be nearer the real one than the gap without.", "r²SCAN+rVV10 can choose the wrong magnetic order, or give one to a crystal that really has none."], "caution": "Some of these results are doubtful; see the notes after them.", "structure": {"cell": {"a": 7.539, "b": 13.059, "c": 8.018, "beta": 108.28}, "sites": [["Tl", "2a", 0, 0, 0], ["Tl", "4g", 0, 0.3337, 0], ["La", "2d", 0, 0.5, 0.5], ["Ce", "4h", 0, 0.1667, 0.5], ["Se", "4i", 0.2349, 0, 0.713], ["Se", "8j", 0.2394, 0.3319, 0.7138]], "relaxed_in": "r²SCAN+rVV10", "starting_structure": "a calculated one from the Alexandria database"}, "values": {"neel_temperature_K": null}, "ground_state": {"method": "r²SCAN+rVV10", "program": "dft", "energy_above_hull_meV_per_atom": 0, "magnetic_order": "antiferromagnetic"}, "notes_on_the_results": {"notes": ["Those differ slightly, which adds to the error of any difference between the runs, and can by itself fail a check.", "The fit is too poor for any of the figures below to be given as a value. Such a misfit comes from couplings of more than two spins, from orbitals that are filled differently in different orders, or from longer couplings than could be fitted.", "They are fitted to E = −Σ J e·e over pairs of unit vectors, so a positive J favours parallel spins. There are 7 couplings, out to 8.7 Å, which take in those of longer bonds. Of the couplings, 3 are too small to tell from none, and taken as none. The fit has no separate term for one bond within that reach, at 8.71 Å, so its coupling is either missing or taken in by others. The fit misses the energies by 0.05 meV per spin, where those energies span 0.63 meV per spin. The spins are Ce 1.0 μB, by the orders' net moments. Spin–orbit coupling is left out, and the functional describes the f moments of Ce badly, so what follows may be far from the truth.", "The chief couplings in meV, each with the first atom's number of such neighbours and how their spins lie: Ce–Ce −0.20 (1 at 4.35 Å, opposed), −0.18 (2 at 4.35 Å, opposed), +0.06 (2 at 7.54 Å, parallel), +0.04 (4 at 7.54 Å, parallel).", "All of one atom's couplings add up to: Ce +0.84 meV. In such a sum each counts as positive where it favours this order. In the model, parallel spins lie 0.56 meV per spin above this order, with the structure held.", "In the model this order is stable against every small turn, so no spiral, canting or other order lies lower.", "In a classical Monte Carlo (UppASD) it orders at 1.6 K, against 3.3 K in mean field. In one direction its order has next to no stiffness, since its layers or chains are hardly coupled or since couplings cancel, and a lone layer or chain of such spins never quite orders. So the Monte Carlo's figure is only an estimate: the temperature at which the order spreads across the finite sample that was simulated, or across one of its layers. Whether and where the real crystal orders would depend on its anisotropy and on quantum fluctuations, which are left out. The Curie–Weiss temperature is −1.1 K for these classical spins.", "Magnons, by UppASD's linear spin-wave theory without anisotropy: their band is 2.0 meV wide, and long waves travel at 0.85 km/s in the fastest direction. The long waves' speed in the slowest direction couldn't be settled.", "The remaining notes are on the crystal's structure and ground state.", "Beside the open 4f shell of trivalent Ce, the gap in r²SCAN+rVV10 usually opens at the 4f levels, and one of this size was typically a third of HSE06's in our tests."]}, "run_times": {"this_property": ["r²SCAN+rVV10 single point, 2 runs (12 atoms, 3×3×3 k-mesh, spin-polarised): 3.7 to 5.2 min each on 4 vCPUs (Intel Xeon).", "r²SCAN+rVV10 single point, 9 runs (24 atoms, 12 k-points, spin-polarised): 76 s to 2.5 min each on 16 vCPUs, summing to 15 min.", "r²SCAN+rVV10 single point, 5 runs (24 atoms, 18 k-points, spin-polarised): 14 to 48 s each on 16 vCPUs, summing to 2.9 min.", "UppASD, classical Heisenberg Monte Carlo temperature scan with the model's ground state and spin waves (2 spins and 9 couplings per cell, supercells of some thousands of spins): 27 s on 16 vCPUs (AMD EPYC).", "Together these used 5.4 vCPU-hours."]}}